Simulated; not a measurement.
{"step": "AlH2(EtCp)* → AlH2* + (EtCp)*", "abbreviations": {"EtCp": "ethylcyclopentadienyl, C7H9"}, "face": "NiAl(110)", "about": "Part of a network of reactions for the thermal atomic layer deposition of NiAl on itself. The slab was cut from the crystal at rev-vdW-DF2's lattice (a = 2.881 Å), and is 6.2 Å thick, with its lowest 50% of atoms held and Al and Ni outermost. In rev-vdW-DF2 it had the lowest surface energy of 8 endings of 5 low-index faces that aren't polar, each in its smallest cell, at chemical potentials midway between those of the film's equilibria with its two neighbouring solids. In rev-vdW-DF2's tests of this slab with Cl, CO and an adatom, a finer k-mesh than the energies' moved an energy of adsorption by up to 0.02 eV (1.2%), a wider cell (where the site was the same) by 0.01 eV (1.1%), and more held layers by 0.04 eV (2.9%), where the percentages are of those energies' mean size.", "method": "Plane-wave PAW DFT in our DFT code. rev-vdW-DF2 made the structures and vibrations, from starts that learned potentials proposed, and r²SCAN+rVV10, optB88-vdW and RPBE are single points on those structures. optB88-vdW is close kin to rev-vdW-DF2, so their agreement shows little, and RPBE has no dispersion, so it binds large fragments too weakly. A star marks what is adsorbed. Each fragment is alone in its cell on a clean face, where a film that grows is crowded and rough. Energies are electronic, with no zero-point energy unless they say so. The slab is Al32Ni32, with its lowest 32 atoms held, in a cell of 0.94 nm² by 25 Å, with a dipole correction. Its k-mesh is 2×2 shifted for structures and 3×3 for energies, which are extrapolated from a Gaussian smearing of 0.2 eV. Each energy had a search for lower electronic states. rev-vdW-DF2's also tested for a magnet, and the other methods have spin only where it found one. Wavenumbers are with the slab held still, so by the reduced mass the stretch of a bond to one of its atoms is too low, by up to about half where that atom is much the lighter. Reactants and products are each at their lowest found, and apart, from runs that aren't among those timed here. Free molecules and solids were relaxed in rev-vdW-DF2 too, in cells and meshes of their own, and each method has one cutoff for them and the slab. Atoms count as bonded within 1.22 times the sum of their covalent radii plus 0.1 Å, and hollows of different stacking aren't told apart.", "search": "The learned potential PET-MAD began 32 scans, and refined the lowest. Another learned potential climbed from 32 copies of the lowest tops. A second search began from a low pose of AlH2(EtCp)* that DFT had relaxed. DFT tried 2 of the lowest paths, and a lower one may exist. Moves between sites and conformers are taken to be faster than the step. One calculator jumped between all these structures, which is the likely cause of any warning on its trajectory's energy.", "known_errors": ["Against 15 barriers of small molecules on Ru, Rh, Ir and NiAl, derived from measurements (three are those of functionals that match molecular beams, one of them RPBE), the mean absolute error was 0.41 eV (46% of the mean size) in rev-vdW-DF2, 0.50 (55%) in r²SCAN+rVV10, 0.35 (39%) in optB88-vdW and 0.16 (18%) in RPBE. On average rev-vdW-DF2 put the 7 from the gas 0.56 eV (77%) too low, the 5 splittings on the surface 0.29 eV (31%) too low and the 3 recombinations 0.28 eV (22%) too high. In rev-vdW-DF2, 29 differences between them of over 0.2 eV (0.87 on average) were 58% off, and 86% had the right sign. So rev-vdW-DF2 missed our pass mark (0.2 eV and 25%, with differences under 50% off and 85% right in sign). RPBE met it. Trends between faces are barely tested. No measured case had a halogen, a precursor or a large ligand, or was on Mo or a silicide.", "In all 26 whole reactions that were checked against tabulated enthalpies (of metal halides, carbonyls and RuO₄), all four methods put the way from the gaseous precursor to the film too far uphill, by a mean 1.6 to 1.9 eV a molecule (47% to 57% of the mean size). Their spread doesn't show this error, and how it's shared among the steps is unknown.", "A random 162 steps were searched again on PET-MAD alone, about three times as hard and from another seed. In rev-vdW-DF2 its top was over 0.1 eV lower (about 14% of a typical barrier) in 24, and that much higher in 11. Only 10 of the lower ones were converged saddles that lead to the products, and those were at most 0.5 eV lower.", "As a test of the program alone, VASP made r²SCAN+rVV10 single points on the same structures for 1099 steps of smaller fragments without spin. Its barriers differed from our DFT code's by a mean 0.004 eV (0.6% of their mean size), and by at most 0.03."], "outcome": "The top is a saddle that was converged on DFT's forces, with a negative curvature along its mode. DFT relaxations from its two sides gave the structures before and after it. Those could stop at 0.05 eV/Å, so either may be a shelf and no true minimum. It's the highest point of a path of several stages, not all of which DFT followed. The saddle's mode hardly changes the reacting Al–C distance, so it's mainly another motion, such as a turn, a slide or an approach to the slab.", "top_above_the_reactants_eV": {"rev-vdW-DF2": 0.66, "r²SCAN+rVV10": 0.71, "optB88-vdW": 0.72, "RPBE": 1.3, "range": "0.64 eV, 76% of their mean size (0.06 eV without RPBE)"}, "top_above_the_free_molecule_eV": {"rev-vdW-DF2": -1.6, "r²SCAN+rVV10": -2.02, "optB88-vdW": -1.45, "RPBE": 0.06, "range": "2.08 eV, 162% of their mean size (0.57 eV without RPBE)", "signs": "differ, but only by RPBE's"}, "reaction_energy_eV": {"rev-vdW-DF2": 0.34, "r²SCAN+rVV10": 0.31, "optB88-vdW": 0.46, "RPBE": 0.92, "range": "0.61 eV, 120% of their mean size (0.15 eV without RPBE)", "signs": "agree"}, "rates": {"about": "By transition-state theory, at kT/h over the highest in free energy of the top and the two sides, with no tunnelling, diffusion or count of equivalent paths. Where two fragments meet, a constant is per site, and is to be multiplied by both coverages. The adsorbate's atoms vibrate harmonically on a rigid slab, with imaginary modes and those under 50 cm⁻¹ raised to that, which understates the entropy of what is loosely bound.", "°C": [200, 300, 400], "forward": {"rev-vdW-DF2_zero_point_change_to_the_top_eV": -0.04, "rev-vdW-DF2_prefactor_over_the_top_at_300_°C_per_s": "5.6e+11", "log10_rate_constant_per_s": {"rev-vdW-DF2": [5.2, 6.3, 7.1], "r²SCAN+rVV10": [4.7, 5.9, 6.8], "optB88-vdW": [4.6, 5.8, 6.7], "RPBE": [-1.6, 0.7, 2.4], "range": [6.8, 5.6, 4.7], "range_without_RPBE": [0.6, 0.5, 0.4]}}, "backward": {"rev-vdW-DF2_zero_point_change_to_the_top_eV": 0.0, "rev-vdW-DF2_prefactor_over_the_top_at_300_°C_per_s": "5.3e+12", "log10_rate_constant_per_s": {"rev-vdW-DF2": [9.4, 9.9, 10.4], "r²SCAN+rVV10": [8.5, 9.3, 9.8], "optB88-vdW": [10.0, 10.5, 10.8], "RPBE": [8.7, 9.4, 9.9], "range": [1.5, 1.2, 1.0], "range_without_RPBE": [1.5, 1.2, 1.0]}}, "from_the_gas": {"about": "Of an ideal gas that is trapped at every collision, and then either leaves or takes this step, on 15 sites a nm².", "collisions_per_site_and_s_at_10_Pa": [7300.0, 6600.0, 6100.0], "log10_chance_per_collision": {"rev-vdW-DF2": [0.0, 0.0, 0.0], "r²SCAN+rVV10": [0.0, 0.0, 0.0], "optB88-vdW": [0.0, 0.0, 0.0], "RPBE": [-6.5, -6.3, -6.2], "range": [6.5, 6.3, 6.2], "range_without_RPBE": [0.0, 0.0, 0.0]}}}, "in_rev-vdW-DF2": {"apart": {"AlH2(EtCp)*": "Al to 2 Al and 2 Ni; H to 1 Ni (×2)", "AlH2*": "Al to 2 Al and 2 Ni; H to 1 Ni", "(EtCp)*": "C to 1 Al; C to 1 Ni (×2); C to 1 Al and 1 Ni (×2)"}, "along_the_path": {"before": {"eV_against_the_top_on_the_structures_mesh": -0.18, "parting_Al1–C10_Å": 2.37, "bonded": "Al to 2 Al and 2 Ni; C to 1 Ni (×2); C to 1 Al; C to 1 Al and 1 Ni (×2); H to 1 Ni"}, "top": {"eV_against_the_top_on_the_structures_mesh": 0.0, "parting_Al1–C10_Å": 2.9, "bonded": "Al to 2 Al and 2 Ni; C to 1 Al; C to 1 Ni; C to 1 Al and 1 Ni; H to 1 Ni"}, "after": {"eV_against_the_top_on_the_structures_mesh": -0.22, "parting_Al1–C10_Å": 3.86, "bonded": "Al to 2 Al and 2 Ni; C to 1 Ni; C to 1 Al; H to 1 Ni"}}, "at_the_top": {"bonds_to_the_slab_Å": {"Al1–Ni(s)": [2.34, 2.39], "Al1–Al(s)": [2.75, 2.79], "C10–Al(s)": [2.38], "C12–Ni(s)": [2.18], "C14–Ni(s)": [2.23], "C14–Al(s)": [2.54], "H18–Ni(s)": [1.57]}, "own_bonds_Å": {"C2–C6": 1.53, "C6–C9": 1.51, "C9–C10": 1.45, "C10–C12": 1.46, "C12–C14": 1.44, "C9–C16": 1.41, "C14–C16": 1.46, "Al1–H18": 1.85, "Al1–H19": 1.59}, "bader_charge_e": -0.21, "bader_charges_e": {"Al1": 1.73, "C2": 0.02, "C6": 0.04, "C9": -0.04, "C10": -0.35, "C12": -0.15, "C14": -0.23, "C16": -0.19}, "work_function_eV": {"clean": 4.89, "with_it": 4.06}, "d_band_centre_of_the_bonded_atoms_when_clean_eV": -1.53, "largest_move_of_a_slab_atom_Å": 0.2, "wavenumbers_cm-1": "25 48 74 92 107 126 143 181 184 224 240 294 303 356 410 470 505 539 556 597 733 743 763 782 792 866 900 912 964 970 985 1028 1045 1055 1154 1183 1250 1284 1287 1312 1345 1367 1411 1432 1442 1450 1562 1854 2886 2918 2924 2988 3012 3016 3064 3088 3093", "structure_Å": "Al1 0.00 0.00 1.78; C2 3.23 0.85 3.60; H3 2.66 1.26 2.76; H4 3.76 1.69 4.08; H5 2.52 0.44 4.33; C6 4.23 -0.21 3.15; H7 4.97 0.25 2.46; H8 4.82 -0.55 4.02; C9 3.64 -1.44 2.51; C10 2.23 -1.75 2.38; H11 1.50 -1.29 3.05; C12 2.12 -3.18 2.06; H13 1.26 -3.77 2.37; C14 3.45 -3.72 1.99; H15 3.69 -4.74 2.28; C16 4.37 -2.61 2.24; H17 5.43 -2.74 2.48; H18 -0.76 -1.67 1.55; H19 -0.11 0.24 3.35; Al(s) 1.77 -1.33 0.08; Al(s) -1.73 1.07 -0.07; Ni(s) -0.81 -1.38 0.01; Ni(s) 0.83 1.02 -0.15; Ni(s) 2.47 -3.76 -0.01; Al(s) 4.99 -3.68 -0.04"}}, "notes": ["No barrier was sought between the gas and its adsorbed state."], "doubts": ["Some of these results are doubtful; see the notes after them."], "notes_on_the_results": {"doubts": ["On a rigid slab the saddle has no imaginary mode, so its lowest one is left out of the rates."]}, "run_times": ["a search for a fragment's poses with the learned potential PET-MAD (83 atoms): 302 s on 16 vCPUs (AMD EPYC).", "a search for a step's saddles with the learned potential PET-MAD, 2 runs (83 atoms): 1,232 to 3,875 s each on 16 vCPUs (AMD EPYC, Intel Xeon).", "rev-vdW-DF2 search for a saddle and its ends in our DFT code, with the learned potential PET-MAD choosing the steps, 3 runs (83 atoms): 1,005 to 1,966 s each on 16 vCPUs (AMD EPYC, Intel Xeon).", "rev-vdW-DF2 relaxation of a slab in our DFT code (64 atoms): 23 s on 16 vCPUs (AMD EPYC).", "rev-vdW-DF2 single point on a slab in our DFT code, with a search for lower electronic states, 3 runs (64 to 83 atoms): 12 to 251 s each on 16 vCPUs (AMD EPYC).", "r²SCAN+rVV10 single point on a slab in our DFT code, with a search for lower electronic states, 2 runs (64 to 83 atoms): 68 to 95 s each on 16 vCPUs (AMD EPYC).", "optB88-vdW single point on a slab in our DFT code, with a search for lower electronic states, 2 runs (64 to 83 atoms): 25 to 32 s each on 16 vCPUs (AMD EPYC).", "RPBE single point on a slab in our DFT code, with a search for lower electronic states, 2 runs (64 to 83 atoms): 17 to 26 s each on 16 vCPUs (AMD EPYC).", "searches for saddles and their ends with a learned potential, and not DFT (83 atoms): 31 s on one shared H100.", "rev-vdW-DF2 force constants of an adsorbate by finite differences in our DFT code, 4 runs (83 atoms): 308 to 515 s each on 16 vCPUs (AMD EPYC)."]}